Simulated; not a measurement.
{"formula": "Ca2MgIr2Sn3", "space_group": "Cm", "property": "Bader charges", "method": {"name": "r²SCAN, with Bader's analysis of the density", "program": "our DFT code", "known_error": "In our tests on over 100 crystals, our DFT code's and VASP's mean charges of an element differed by 0.01 e in the median, and by about 0.3 e at most, in perchlorates, where our DFT code's match a calculation with all the electrons."}, "notes": ["Sites are numbered by element in the order of the structure's list, and are given only where an element's atoms differ by 0.05 e or more.", "A Bader charge is not an oxidation state: in a salt it's usually smaller, and in an alloy it also counts how the atoms share the space.", "Our own script averages the atoms' charges, and gives any maximum of the density on a bond between two like atoms of a non-metal or metalloid to those atoms.", "Electrons between the atoms, as in an electride, count as an atom's unless the density has a maximum there.", "The values leave out spin–orbit coupling."], "values": {"mean_charges_e": {"Ca": 1.39, "Mg": 1.47, "Ir": -1.99, "Sn": -0.09}, "charges_of_unlike_sites_e": {"Ir1": -1.86, "Ir2": -2.11, "Sn1": 0.04, "Sn2": 0.13, "Sn3": -0.44}, "mean_basin_volumes_Å3": {"Ca": 14.2, "Mg": 7.7, "Ir": 30.9, "Sn": 26.6}}, "structure": {"cell": {"a": 10.621, "b": 4.377, "c": 7.647, "beta": 90.49}, "sites": [["Ca", "2a", 0, 0, 0], ["Ca", "2a", 0.1323, 0, 0.5022], ["Mg", "2a", 0.4094, 0, 0.3038], ["Ir", "2a", 0.2799, 0, 0.9929], ["Ir", "2a", 0.8539, 0, 0.5104], ["Sn", "2a", 0.4212, 0, 0.6962], ["Sn", "2a", 0.7132, 0, 0.8049], ["Sn", "2a", 0.722, 0, 0.2064]], "relaxed_in": "r²SCAN", "starting_structure": "a calculated one from the Open Quantum Materials Database"}, "ground_state": {"method": "r²SCAN", "program": "our DFT code", "energy_above_hull_meV_per_atom": 0, "magnetic_order": "none"}, "run_times": {"this_property": ["Our DFT code, r²SCAN single point with Bader charges (8 atoms, 540 k-points): 18 s on 16 vCPUs (AMD EPYC)."]}}